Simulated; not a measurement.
{"formula": "MgHgS2", "space_group": "P3m1", "property": "band gap", "method": {"name": "HSE06, without phonons or spin–orbit coupling, but for the values that name the coupling", "program": "dft", "known_error": "In our tests on 150 semiconductors to which it gave 1 to 4 eV, HSE06 missed the measured gap by 0.3 eV on average, and was up to about 1 eV too narrow in ionic ones."}, "notes": ["The change that spin–orbit coupling makes to the gap is from HSE06 made self-consistent with it."], "caution": "The crystal's structure or ground state is in some doubt; see the notes after the results.", "structure": {"cell": {"a": 3.884, "c": 6.627}, "sites": [["Mg", "1a", 0, 0, 0], ["Hg", "1b", "1/3", "2/3", 0.4736], ["S", "1b", "1/3", "2/3", 0.837], ["S", "1c", "2/3", "1/3", 0.257]], "relaxed_in": "r²SCAN", "starting_structure": "a calculated one from the Alexandria database"}, "values": {"band_gap_eV": 1.76, "gap_type": "direct", "valence_top_at": "Γ", "conduction_bottom_at": "Γ", "least_direct_gap_eV": 1.76, "band_gap_with_spin_orbit_eV": 1.73, "least_direct_gap_with_spin_orbit_eV": 1.73}, "ground_state": {"method": "r²SCAN", "program": "dft", "energy_above_hull_meV_per_atom": 89, "band_gap_eV": 1.26, "band_gap_with_spin_orbit_eV": 1.24, "magnetic_order": "none"}, "notes_on_the_results": {"notes": ["The remaining notes are on the crystal's structure and ground state.", "Another structure of this formula, one from Alexandria in space group Pna2_1, lies 54 meV per atom below the crystal."]}, "run_times": {"this_property": ["HSE06 single point with band energies (4 atoms, 196 k-points, bands at 1 k-point): 15 s on 16 vCPUs (Intel Xeon).", "HSE06 single point (4 atoms, 75 k-points): 8 s on 16 vCPUs (AMD EPYC).", "HSE06+SOC single point (4 atoms, 75 k-points): 32 s on 16 vCPUs (Intel Xeon).", "Together these used 15 vCPU-minutes."]}}